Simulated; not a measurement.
{"formula": "SrTiTeO6", "space_group": "P-31c", "property": "dielectric response", "method": {"name": "r²SCAN perturbation theory, at 0 K", "program": "dft", "known_error": "In our tests against measurements, in r²SCAN, electronic permittivities under 5, in transition metals' compounds, were typically 10% off (4 crystals), and static ones under 20 were 4% off (85, mostly measured at room temperature)."}, "notes": ["The indices and the reflectance, at normal incidence, hold well below the gap and above the vibrations, and the polarisability is by Clausius and Mossotti's relation. A single permittivity is a mean over directions, and the single index and the reflectance follow from the mean electronic permittivity. The principal indices are listed lowest first, and the birefringence is their spread.", "Tensors have x along a and y in the plane of a and b, and a Born tensor is that of the atom at its site's listed position, with a row for each direction of the field.", "The listed frequencies are harmonic, at Γ and transverse, with each degenerate set given once. Stability away from Γ wasn't calculated.", "The values leave out spin–orbit coupling.", "The remaining notes are on the crystal's structure and ground state.", "In a wide-gap oxide of Ti, V, Nb, Ta, Mo or W, the gap in r²SCAN is typically 0 to 15% below the measured edge of absorption, by our tests."], "structure": {"cell": {"a": 5.198, "c": 10.709}, "sites": [["Sr", "2b", 0, 0, 0], ["Ti", "2c", "1/3", "2/3", 0.25], ["Te", "2d", "2/3", "1/3", 0.25], ["O", "12i", 0.006, 0.3852, 0.649]], "relaxed_in": "r²SCAN", "starting_structure": "a calculated one from the Alexandria database"}, "values": {"static_permittivity": 12.7, "electronic_permittivity": 3.74, "ionic_permittivity": 8.92, "refractive_index": 1.93, "principal_refractive_indices": [1.725, 2.029, 2.029], "birefringence": 0.304, "reflectance_below_the_gap": 0.101, "electronic_polarisability_Å3_per_formula_unit": 14.3, "static_permittivity_tensor": [[14.7, 0, 0], [0, 14.7, 0], [0, 0, 8.63]], "electronic_permittivity_tensor": [[4.12, 0, 0], [0, 4.12, 0], [0, 0, 2.98]], "born_charges_e": [{"site": "Sr", "mean": 2.72, "tensor": [[2.45, 0.04, 0], [-0.04, 2.45, 0], [0, 0, 3.24]]}, {"site": "Ti", "mean": 4.72, "tensor": [[5.66, 0, 0], [0, 5.66, 0], [0, 0, 2.84]]}, {"site": "Te", "mean": 4.9, "tensor": [[5.97, 0, 0], [0, 5.97, 0], [0, 0, 2.75]]}, {"site": "O", "mean": -2.06, "tensor": [[-2.95, -0.58, 0.47], [-0.47, -1.75, -0.21], [0.37, -0.33, -1.47]]}], "infrared_active_frequencies_cm-1": [108, 117, 127, 155, 196, 257, 316, 365, 431, 491, 546, 573, 623, 674], "permittivity_that_each_adds": [0.0, 1.15, 1.41, 0.26, 0.14, 0.07, 2.67, 0.31, 1.48, 0.81, 0.19, 0.13, 0.21, 0.07], "other_optical_frequencies_cm-1": [69, 103, 136, 184, 213, 262, 288, 303, 323, 366, 441, 494, 565, 582, 660, 662, 681, 695, 696, 712], "highest_polar_longitudinal_frequency_cm-1": 736}, "ground_state": {"method": "r²SCAN", "program": "dft", "energy_above_hull_meV_per_atom": 0, "magnetic_order": "none"}, "notes_on_the_results": {"notes": ["Of the 8.92 that the ions add to the mean permittivity, 2.67 comes from the vibration at 316 cm⁻¹ (kinetic energy 79% O and 11% Te), 1.48 from that at 431 cm⁻¹ (89% O and 11% Te) and 1.41 from that at 127 cm⁻¹ (75% Sr and 12% Te). The lowest vibration that adds 0.1 or more is at 117 cm⁻¹ (34% Te, 32% Sr, 22% Ti and 11% O), and adds 1.15. The polar vibrations' mean frequency, weighted by what each adds and taken over inverse squares, is 197 cm⁻¹.", "The lowest optical vibration's kinetic energy is 48% Te, 35% O and 17% Ti, and the highest one's 72% O, 15% Te and 13% Ti.", "The structure's symmetry forbids piezoelectricity."]}, "run_times": {"this_property": ["r²SCAN DFPT Γ-point phonons, permittivity and Born charges with their ground state (18 atoms, 48 k-points, further k-points of its own for the field's response): 33 s on 16 vCPUs (Intel Xeon)."]}}